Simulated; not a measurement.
{"formula": "Sr2NiAuIn4", "space_group": "Amm2", "property": "optical response and colour of a metal", "method": {"name": "r²SCAN", "program": "dft", "known_error": "In our tests on 21 metals, its reflectance near 633 nm missed the measured one by 4 percentage points in the median, but by 19 to 28 in copper, TiN and AuAl₂, and in an earlier test by 38 in VN."}, "notes": ["The spectrum is that of independent particles, without local fields or spin–orbit coupling. The free electrons' damping isn't calculated, but taken as 0.1 eV. The transitions between bands are smeared by 0.1 eV, and their lifetimes, which would smooth peaks and dips, are left out.", "A reflectance is a flat surface's at normal incidence, and the colour is that of its mirror reflection in daylight. They and ε are means over polarisations. The film is free-standing and has that mean ε, and the sunlight is AM1.5G. The sphere is far smaller than the wavelength, and a value for a range is a mean over photon energy. The dip is the lowest clear local minimum from 390 to 750 nm, and its place is only rough.", "The lowest plasmon is taken as the first energy at which ε₁ rises through zero with an ε₂ under 2, or under 5 if that zero is sharp. The strongest peak of energy loss can lie far higher. Over 8 eV ε₁ often grazes zero, so the plasmon can be many eV wide, and another zero could have counted. Its energy hasn't been tested against measurement."], "values": {"unscreened_plasma_energy_of_free_electrons_eV": 4.18, "least_unscreened_plasma_energy_over_polarisations_eV": 3.59, "polarisation_of_plasmon_and_onset": "along a", "lowest_plasmon_eV": 10.95, "interband_onset_eV": null, "reflectance_percent": {"450 nm": 56, "550 nm": 57, "633 nm": 53, "650 nm": 52}, "permittivity_at_633_nm": {"ε1": 0.71, "ε2": 19}, "dip_in_reflectance": {"wavelength_nm": 670, "reflectance_percent": 52}, "interband_ε2": {"0.5 eV": 47, "0.75 eV": 37, "1 eV": 29, "1.25 eV": 25, "1.5 eV": 20, "2 eV": 19, "3 eV": 13, "5 eV": 4.1}, "colour_CIELAB": {"L*": 79, "a*": -2, "b*": 0, "C*": 2}, "sunlight_absorbed_by_an_opaque_piece_percent": 41, "daylight_through_a_10_nm_film_percent": 23, "width_of_hyperbolic_range_eV": 0.0, "absorption_of_a_small_sphere_in_water_um2_per_um3": {"400 to 700 nm": 16, "700 to 1350 nm": 6.4}, "mean_interband_ε2_from_800_to_2500_nm": 31}, "structure": {"cell": {"a": 7.842, "b": 4.452, "c": 11.377}, "sites": [["Sr", "2a", 0, 0, 0], ["Sr", "2b", 0.5, 0, 0.1119], ["Ni", "2a", 0, 0, 0.2744], ["Au", "2b", 0.5, 0, 0.8311], ["In", "4c", 0.1852, 0, 0.7092], ["In", "4c", 0.2901, 0, 0.3968]], "relaxed_in": "r²SCAN", "starting_structure": "a calculated one from the Open Quantum Materials Database"}, "ground_state": {"method": "r²SCAN", "program": "dft", "energy_above_hull_meV_per_atom": 52, "magnetic_order": "none"}, "notes_on_the_results": {"notes": ["The free electrons' plasma energy is 4.18 eV (4.6 along a, 4.3 along b and 3.6 along c). The plasmon is given for light polarised along a, where the crystal conducts best. That polarisation's ε₁ first rises through zero at 1.79 eV, but with an ε₂ of 17 that is too damped to count as a plasmon. The lowest zero that is sharp, or has little loss, is the plasmon at 10.95 eV.", "For light polarised along a, the ε₂ of the transitions between bands is already over 1 at 0.3 eV, the lowest energy that is looked at, so no onset is given. A clear window, in which it stays under 1 just above the plasmon, is looked for only where the plasmon lies under 5 eV.", "At 633 nm, by axis, ε is 1.5 + 20i along a, 6.3 + 17i along b and −5.7 + 18i along c. Depending on the polarisation, it reflects 53% along a, 47% along b and 59% along c, a contrast of 13 points by the unrounded values.", "The absorption of a small sphere of it in water has no strong, clear peak between 0.5 and 5 eV, but rises to 123 μm² per μm³ by 5 eV. The sphere's plasmon needs ε₁ near −3.5 and a small ε₂.", "From 1.67 eV to 2.26 eV, ε₁ is negative for one polarisation and positive for another, and that is the widest of several such stretches. But to count as hyperbolic it has to be larger in size than ε₂ in both, and no such range is 0.05 eV wide. Within that stretch it comes nearest at 2.02 eV, where ε is 0.58 + 21i along a, 6.1 + 19i along b and −5.7 + 18i along c."]}, "run_times": {"this_property": ["r²SCAN single point with independent-particle optics (8 atoms, 288 k-points, 144-point k-mesh for the optics, 127 bands, k·p interpolation between the k-points): 2.5 min on 4 vCPUs (AMD EPYC)."]}}